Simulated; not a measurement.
{"material": "amorphous Fe₅₇B₃₂Si₁₁", "nominal_atomic_percent": {"B": 32.0, "Fe": 57.0, "Si": 11.0}, "how_its_cells_were_made": "The learned potential PET-OMat-S 1.0 cooled 4 melts of about 100 atoms (starting temperature 2300 to 2400 K) at 64 to 66 K/ps, with its pressure corrected to DFT's, to 45% of their starting temperature, and then to 300 K in a few ps. VASP, in r²SCAN at one k-point, with collinear spin from a ferromagnetic start, then relaxed each glass's atoms and volume at 0 K. So fast a quench leaves more disorder than a real glass has, and the composition may really crystallise or unmix.", "cell": "Number 4 of 4. One cell's values scatter about the glass's.", "atoms_in_the_cell": {"B": 32, "Fe": 57, "Si": 11}, "structure": {"method": "A learned potential's quench, relaxed in r²SCAN by VASP.", "cubic_cell_side_angstrom": 9.848, "positions_angstrom": {"B": [[2.52, 2.8, 7.3], [3.86, 4.5, 1.92], [5.54, 8.6, 6.94], [1.94, 9.05, 5.62], [7.45, 1.27, 6.51], [3.38, 3.7, 0.34], [7.53, 4.44, 9.76], [9.6, 0.19, 9.17], [8.95, 4.88, 3.78], [9.36, 3.21, 4.51], [0.13, 8.32, 8.63], [3.98, 7.63, 3.2], [1.92, 5.47, 4.39], [6.05, 6.0, 4.33], [0.5, 5.4, 7.51], [6.4, 3.45, 8.89], [0.44, 8.71, 2.71], [5.96, 8.08, 1.14], [0.7, 0.54, 5.95], [2.67, 8.44, 7.24], [7.41, 6.76, 8.31], [7.24, 8.3, 7.48], [0.85, 1.11, 0.27], [4.25, 1.79, 7.7], [3.94, 9.39, 3.17], [3.92, 0.49, 0.62], [3.33, 7.79, 9.04], [2.05, 2.33, 3.0], [0.9, 8.64, 7.01], [0.92, 3.72, 7.12], [7.01, 4.44, 1.72], [5.43, 9.45, 0.09]], "Fe": [[4.01, 6.71, 7.28], [1.41, 2.9, 1.07], [7.93, 2.14, 8.6], [9.33, 6.27, 9.33], [8.95, 9.8, 7.26], [9.56, 3.81, 9.11], [9.06, 7.21, 7.01], [0.32, 6.6, 3.45], [1.6, 6.95, 5.86], [3.67, 5.89, 0.06], [1.84, 9.38, 9.09], [6.17, 2.85, 7.02], [0.18, 4.92, 5.53], [5.88, 5.39, 8.41], [6.98, 6.38, 0.6], [5.99, 8.11, 3.53], [2.16, 8.28, 3.65], [0.17, 1.49, 3.0], [0.74, 1.8, 8.07], [8.07, 3.19, 3.02], [2.64, 0.76, 6.8], [3.83, 8.3, 1.2], [0.88, 4.1, 3.14], [4.04, 8.59, 5.4], [1.4, 7.7, 0.99], [7.51, 5.93, 2.97], [9.34, 9.74, 1.33], [3.84, 2.32, 1.87], [5.18, 6.24, 2.16], [8.05, 4.87, 7.51], [4.81, 1.34, 3.9], [2.02, 4.33, 8.73], [3.18, 3.85, 3.83], [2.13, 0.37, 1.8], [1.34, 2.55, 5.36], [9.01, 4.84, 1.44], [5.41, 4.14, 0.65], [2.64, 4.74, 6.28], [2.84, 1.85, 9.29], [5.53, 4.14, 3.4], [4.25, 3.77, 8.2], [4.02, 2.69, 5.76], [2.57, 0.79, 4.31], [5.6, 7.73, 8.9], [5.37, 1.77, 9.58], [9.82, 8.75, 4.86], [2.7, 6.1, 2.56], [6.55, 0.24, 8.05], [5.59, 0.15, 1.98], [4.15, 9.57, 8.33], [3.96, 6.22, 4.66], [7.22, 9.13, 5.5], [8.13, 8.43, 9.35], [6.33, 6.8, 6.33], [8.79, 1.24, 4.96], [1.62, 6.89, 8.36], [7.44, 4.59, 5.22]], "Si": [[6.22, 2.33, 2.02], [7.76, 0.14, 3.12], [8.77, 7.5, 1.67], [5.17, 0.69, 6.16], [6.7, 2.36, 4.76], [7.34, 0.53, 0.48], [8.91, 2.35, 1.03], [8.93, 2.86, 6.59], [8.16, 7.0, 4.8], [5.16, 4.78, 6.1], [1.35, 5.31, 0.87]]}}, "density": {"method": "The volume that VASP's r²SCAN gave after the learned potential's quench.", "known_error": "Against 31 measured amorphous metals it was 3% high on average, and its root-mean-square error in a change was 9%.", "g_per_cm3": 6.67}}